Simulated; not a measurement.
{"formula": "Y10Bi3Te3", "space_group": "P-62m", "property": "orbital make-up of the electronic states", "method": {"name": "r²SCAN+rVV10, with Löwdin's projections of the states", "program": "our DFT code", "known_error": "In our tests on 61 crystals, our DFT code and VASP agreed within 0.05 eV on a centre and 1 point on a share nine times in ten, but another choice of orbitals often changes a share by 10 to 60% of itself, and typically moves a centre by 0.1 eV, or by 0.3 for an early metal's d and 0.7 for a metal's p."}, "notes": ["Our DFT code projects the states on free atoms' orbitals, made orthogonal by Löwdin's method, and our own script averages over energy, so counts and shares are approximate.", "A shell's centre is the mean energy of the middle 80% of its filled states, over all its element's atoms, and its marks are the means around their 10% and 90% points. Its count includes its share of the bonds, so a formally empty shell has one too.", "Energies are from the Fermi level, and states are counted down to −17 eV. A shell may have gaps between its marks, so its centre is a mean and needn't be a level. Weight in a distant band can pull a mark far out, and the centre too.", "Densities of states are of both spins, and are converged to about 5%, except beside narrow peaks and in dips. Those at the Fermi level are averaged over about 0.1 eV, so beside a steep edge they take in its tail.", "The rest of the states lies in shells that aren't named, such as most elements' outer s, or in no orbital, as between the atoms. Most metals' empty p shells aren't projected on, so their neighbours' counts and shares take in part of that weight.", "The d shell of Y is wide enough to take in part of the neighbours' states, so its weight in the filled states and at the Fermi level can be too high.", "These states are calculated without spin–orbit coupling, which would split Bi 6p and Te 5p."], "caution": "The crystal's structure or ground state is in some doubt; see the notes after the results.", "structure": {"cell": {"a": 9.078, "c": 6.24}, "sites": [["Y", "3f", 0.2511, 0, 0], ["Y", "3g", 0.7481, 0, 0.5], ["Y", "4h", "1/3", "2/3", 0.2522], ["Bi", "3f", 0.6128, 0, 0], ["Te", "3g", 0.3835, 0, 0.5]], "relaxed_in": "r²SCAN+rVV10", "starting_structure": "a calculated one from the Alexandria database"}, "values": {"filled_shells": {"Y 4d": {"electrons_per_atom": 2.3, "centre_eV": -1.96, "lower_mark_eV": -6.9, "upper_mark_eV": -0.3}, "Bi 6s": {"electrons_per_atom": 1.5, "centre_eV": -11.65, "lower_mark_eV": -11.9, "upper_mark_eV": -10.9}, "Bi 6p": {"electrons_per_atom": 3.7, "centre_eV": -3.21, "lower_mark_eV": -5.1, "upper_mark_eV": -2.3}, "Te 5s": {"electrons_per_atom": 1.6, "centre_eV": -12.84, "lower_mark_eV": -13.1, "upper_mark_eV": -11.6}, "Te 5p": {"electrons_per_atom": 4.3, "centre_eV": -4.65, "lower_mark_eV": -5.5, "upper_mark_eV": -2.9}}, "states_at_the_fermi_level_per_eV_per_atom": 0.46, "mean_states_per_eV_per_atom_in_ranges_from_the_fermi_level": {"−1.5 to 0 eV": 0.62, "−0.3 to 0 eV": 0.61, "0 to 0.3 eV": 0.39, "0 to 1.5 eV": 0.77}, "shares_at_the_fermi_level_percent": {"Y 4d": 85, "Bi 6p": 3, "Te 5p": 2, "the rest": 9}, "states_at_the_fermi_level_per_eV_per_atom_of_its_element": {"Y 4d": 0.62, "Bi 6s": 0.004, "Bi 6p": 0.071, "Te 5s": 0.005, "Te 5p": 0.061}}, "ground_state": {"method": "r²SCAN+rVV10", "program": "our DFT code", "energy_above_hull_meV_per_atom": 45, "magnetic_order": "antiferromagnetic"}, "notes_on_the_results": {"notes": ["Within 1.5 eV of the Fermi level the density of states, per eV and atom and averaged over about 0.1 eV, is highest (1.26) at +0.75 eV. It stays above half of that from +0.43 to +1.18 eV. Within 1.5 eV of the Fermi level it is lowest (0.044) at the lower end of that range.", "The remaining notes are on the crystal's structure and ground state.", "DFT often gives a metal weak moments that the real one lacks, so this one's may not be real."]}, "run_times": {"this_property": ["Our DFT code, r²SCAN+rVV10 single point with density of states (32 atoms, 75 k-points, 486-point k-mesh for the density of states, spin-polarised): 5.4 min on 16 vCPUs (AMD EPYC)."]}}